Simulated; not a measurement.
{"formula": "LaW2B6", "space_group": "Immm", "property": "Bader charges", "method": {"name": "r²SCAN, with Bader's analysis of the density", "program": "our DFT code", "known_error": "In our tests on over 100 crystals, our DFT code's and VASP's mean charges of an element differed by 0.01 e in the median, and by about 0.3 e at most, in perchlorates, where our DFT code's match a calculation with all the electrons."}, "notes": ["Sites are numbered by element in the order of the structure's list, and are given only where an element's atoms differ by 0.05 e or more.", "A Bader charge is not an oxidation state: in a salt it's usually smaller, and in an alloy it also counts how the atoms share the space.", "Our own script averages the atoms' charges, and gives any maximum of the density on a bond between two like atoms of a non-metal or metalloid to those atoms.", "Electrons between the atoms, as in an electride, count as an atom's unless the density has a maximum there.", "The values leave out spin–orbit coupling."], "structure": {"cell": {"a": 3.181, "b": 7.061, "c": 8.61}, "sites": [["La", "2a", 0, 0, 0], ["W", "4j", 0.5, 0, 0.347], ["B", "4h", 0, 0.1625, 0.5], ["B", "8l", 0, 0.2375, 0.3055]], "relaxed_in": "r²SCAN", "starting_structure": "a calculated one, made by putting other elements into a structure from the Materials Project or the Crystallography Open Database and relaxing it with the learned potential PET-OMat"}, "values": {"mean_charges_e": {"La": 1.51, "W": 0.99, "B": -0.58}, "charges_of_unlike_sites_e": {"B1": -0.66, "B2": -0.55}, "mean_basin_volumes_Å3": {"La": 18.1, "W": 12.9, "B": 8.8}}, "ground_state": {"method": "r²SCAN", "program": "our DFT code", "energy_above_hull_meV_per_atom": 42, "magnetic_order": "none"}, "run_times": {"this_property": ["Our DFT code, r²SCAN single point with Bader charges (9 atoms, 1,029 k-points): 26 s on 4 vCPUs (AMD EPYC)."]}}